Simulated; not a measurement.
{"formula": "SrZrNbIr2", "space_group": "I-4m2", "property": "relaxed structure and formation energy", "method": {"name": "r²SCAN", "program": "dft", "known_error": "On alloys and other crystals with few anions or none in our tests, it missed measured formation enthalpies by 0.05 eV per atom and volumes by 1.5% on average. Its competing phases and elements may have used any of our builds. Put on one zero, their energies agreed within 0.13 meV per atom in nine of ten, but about one magnetic run in fifty ended in another state."}, "notes": ["A learned potential took the relaxation's first steps, and DFT finished it. No distortion of lower symmetry was looked for, except any that an order of spins or orbitals brings, so the crystal may be unstable against one.", "The values with spin–orbit coupling rest on a further run, with no atom moved. All the others leave it out.", "The hull is built from a list of measured and predicted phases of these elements, in the same method. Most of those were relaxed by a learned potential and then loosely by DFT, which in a few left the potential's cell as it was.", "In our tests the cohesive energies of 22 transition metals missed by 0.4 eV per atom on average, and a compound carries its elements' errors in proportion.", "The states at the Fermi level are averaged over about 0.1 eV.", "Our list of phases has no other structure of this formula, so none was compared."], "structure": {"cell": {"a": 4.543, "c": 10.714}, "sites": [["Sr", "2a", 0, 0, 0], ["Zr", "2c", 0, 0.5, 0.25], ["Nb", "2d", 0, 0.5, 0.75], ["Ir", "4e", 0, 0, 0.3769]], "relaxed_in": "r²SCAN", "before_relaxation": {"source": "a calculated one from the Alexandria database", "space_group": "I-4m2", "cell": {"a": 4.561, "c": 10.798}, "sites": [["Sr", "2a", 0, 0, 0], ["Zr", "2c", 0, 0.5, 0.25], ["Nb", "2d", 0, 0.5, 0.75], ["Ir", "4e", 0, 0, 0.3771]]}}, "values": {"formation_energy_eV_per_atom": -0.621, "energy_above_hull_meV_per_atom": 14, "cohesive_energy_eV_per_atom": 6.25, "band_gap_eV": 0.0, "states_at_fermi_level_per_eV_per_atom": 0.55, "unenhanced_sommerfeld_coefficient_mJ_per_K2_per_mol_of_atoms": 1.3, "density_g_per_cm3": 9.86, "volume_Å3_per_atom": 22.11, "magnetic_order": "none", "formation_energy_with_spin_orbit_eV_per_atom": -0.621, "band_gap_with_spin_orbit_eV": 0.0, "states_at_fermi_level_with_spin_orbit_per_eV_per_atom": 0.54, "dimensions_of_bonding": 3, "is_polar": false, "nearest_neighbours_Å": {"Ir–Ir": 2.64, "Nb–Ir": 2.65, "Zr–Ir": 2.65, "Sr–Ir": 3.47}, "neighbours": {"Sr": "8 Ir at 3.47 Å, 4 Zr at 3.51 Å and 4 Nb at 3.51 Å", "Zr": "4 Ir at 2.65 Å, 4 Nb at 3.21 Å and 4 Sr at 3.51 Å [distorted cuboctahedron]", "Nb": "4 Ir at 2.65 Å, 4 Zr at 3.21 Å and 4 Sr at 3.51 Å [distorted cuboctahedron]", "Ir": "1 Ir at 2.64 Å, 2 Zr at 2.65 Å, 2 Nb at 2.65 Å and 4 Sr at 3.47 Å"}, "lowest_mixture_of_other_formulas": [{"formula": "ZrIr", "space_group": "Cmcm", "share_of_atoms": 0.4, "formation_energy_eV_per_atom": -0.972, "structure_is_from": "the Materials Project"}, {"formula": "NbIr", "space_group": "Cmcm", "share_of_atoms": 0.3, "formation_energy_eV_per_atom": -0.59}, {"formula": "Sr6Ir", "space_group": "Pnma", "share_of_atoms": 0.233, "formation_energy_eV_per_atom": -0.158, "structure_is_from": "Alexandria"}, {"formula": "Nb3Ir", "space_group": "Pm-3n", "share_of_atoms": 0.067, "formation_energy_eV_per_atom": -0.487, "structure_is_from": "the Materials Project"}], "energy_above_that_mixture_meV_per_atom": 14}, "notes_on_the_results": {"notes": ["The formation energy is relative to fcc Sr (ferromagnetic in r²SCAN, unlike the real metal; the moments lower that metal by about 8 meV per Sr atom), ω-Zr (lower in r²SCAN than its usual form), bcc Nb and fcc Ir.", "No lower state came from starting with parallel or opposed spins."]}, "run_times": {"relaxation_and_ground_state": ["The learned potential PET-MAD, first guess at the structure, which DFT may not use (5 atoms): 17 s on 4 vCPUs (AMD EPYC).", "r²SCAN single point, 8 runs: from 7 s (5 atoms, 288 k-points, light settings) to 31 s (10 atoms, 144 k-points, spin-polarised, light settings) on 4 vCPUs (AMD EPYC), summing to 2.0 min.", "r²SCAN single point (10 atoms, 144 k-points, spin-polarised, light settings): 13 s on 16 vCPUs (AMD EPYC).", "r²SCAN relaxation (5 atoms, 400 k-points, 5 steps): 16 s on 4 vCPUs (AMD EPYC).", "r²SCAN relaxation (5 atoms, 864 k-points, 4 steps): 12 s on 16 vCPUs (AMD EPYC).", "r²SCAN single point with band energies (5 atoms, 400 k-points, bands at 184 k-points): 22 s on 4 vCPUs (AMD EPYC).", "r²SCAN single point with density of states (5 atoms, 243 k-points, 1,944-point k-mesh for the density of states): 23 s on 4 vCPUs (AMD EPYC).", "r²SCAN+SOC single point with density of states (5 atoms, 243 k-points, 1,944-point k-mesh for the density of states): 17 s on 16 vCPUs (AMD EPYC).", "Together these used 24 vCPU-minutes."]}}